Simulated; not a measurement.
{"material": "Cu(001) on MgCO₃(10−14) (calcite structure)", "family": "metal films on oxides and halides", "design": {"metal": "Cu(001)", "substrate": "MgCO3(10-14)"}, "interface": "Cu(001) on MgCO₃(10−14) (calcite structure)", "metal_structure": "fcc", "model": "A clean film on a clean face, at 0 K. It is strained to a common cell with at least six of its atoms to a layer, and never to a smaller one or a multiple of that, even where the two lattices match, so it usually meets the face at many different sites. The work of adhesion is the work to part them, or twice the metal's surface energy if that is less. The contact angle follows from it by the Young–Dupré equation.", "method": "r²SCAN+rVV10 with PAW at 450 eV, in the DFT code. The learned potential PET-MAD searched for the face's reconstruction and the film's placing, and DFT relaxed the lowest that it found, with the ceramic's lower half held and the film's outer layers rigid. There is no dipole correction. Each material's crystal and surface energy, and an insulator's band edges, were calculated once beforehand, and aren't among this design's timed runs.", "check_against_measurements": {"summary": "The work of adhesion was compared with published wetting, mostly read at second hand (Harding 1970, Ogino 1973, Li 1992, Gladkikh 2015, and others). Nearly all is of liquid drops, whose works were divided by 0.78, the median ratio of the liquids' measured tensions to the calculated surface energies. On 46 pairs, changes were 0.73 J/m² off, against 0.84 for predicting none, but changes of substrate alone were no better than predicting none, and Fe, Co and Ni on silica came out about 1 J/m² too low. So the least change is supported only for a change of metal. A single contact angle, fitted to all pairs, does better, at 0.60. Pairs that reacted in the laboratory were left out, though some are allowed here, such as Ti on MgO. The angle was not scored, and the height and the barrier are unchecked. Three pairs that were found later, on Y₂O₃ and BaTiO₃, were missed by 0.4 to 0.6 J/m², and leave those figures nearly as they are. Only 16 of the listed crystals were compared, so the rest are unchecked, as are films of Sb, Bi and compounds.", "properties": {"work of adhesion": {"bar": "missed, with an error in a change of 0.73 J/m² where at most 0.45 was allowed, and 73% of signs right where 80% were needed", "least_change_taken_as_resolved": "0.8 J/m²"}}, "failed": {"a work of adhesion's change between two substrates": "an error in a change of 0.68 J/m², against a bar of 0.45 and 0.60 for predicting no change"}}, "work_of_adhesion_J_per_m2": 0.51, "work_to_part_J_per_m2": 0.51, "work_to_part_before_sides_relax_J_per_m2": 0.57, "work_to_part_by_PET_MAD_J_per_m2": 0.33, "given_back_as_sides_relax_J_per_m2": {"film": 0.02, "ceramic": 0.04}, "contact_angle_degrees": 138, "metal_surface_energy_J_per_m2": 2.02, "ceramic_surface_energy_mean_of_both_faces_J_per_m2": 0.78, "first_layer_above_highest_ceramic_atom_angstrom": 2.24, "first_layer_to_nearest_ceramic_atom": {"Cu–O": {"least_angstrom": 2.33, "mean_angstrom": 2.74, "film_atoms": 16, "film_atoms_near_the_least": 6, "near_means_within_angstrom": 0.35}, "Cu–Mg": {"least_angstrom": 3.12, "mean_angstrom": 3.46, "film_atoms": 16, "film_atoms_near_the_least": 10, "near_means_within_angstrom": 0.35}, "Cu–C": {"least_angstrom": 3.06, "mean_angstrom": 3.41, "film_atoms": 16, "film_atoms_near_the_least": 8, "near_means_within_angstrom": 0.35}}, "in_the_top_angstrom_of_a_cell_of_the_bare_face": "4 O, 2 C and 2 Mg", "area_angstrom2": 101.0, "film_principal_strains": [0.0225, -0.0257], "angle_as_laid_between_film_shortest_in_plane_bond_and_face_shortest_repeat_degrees": 46.4, "k_mesh": [4, 2, 1], "electron_barrier_with_HSE06_edges_eV": 2.58, "ceramic_HSE06_gap_on_its_mesh_eV": 7.18, "barrier_range_over_the_middle_atoms_eV": 0.1, "barrier_definition": "The bulk's HSE06 conduction edge, lined up on the electrostatic potential at the slab's middle atoms, less the slab's r²SCAN+rVV10 Fermi level. The range is the span of those atoms' line-ups. That span is between single sites of a thin, relaxed slab, and isn't the mean's error. In 173 test designs the innermost atoms alone moved the mean by at most about 0.25 eV.", "bulk_HSE06_and_r2SCAN_edges_seconds_on_16_CPUs": 46, "crystals": ["MgCO₃ is indexed in R-3c, with a = 4.626 Å, c = 14.847 Å, as DFT relaxed it. It started from the Crystallography Open Database's entry 9000971, which PET-MAD relaxed first."], "structure_relaxed_by_PET_MAD": {"cell_angstrom": [[-6.146, -3.904, 0.0], [7.441, -11.713, 0.0], [0.0, 0.0, 28.259]], "elements": ["O", "O", "O", "O", "O", "O", "Mg", "Mg", "Mg", "C", "C", "C", "Mg", "Mg", "Mg", "O", "O", "O", "C", "C", "C", "O", "O", "O", "O", "O", "O", "O", "O", "O", "O", "O", "O", "O", "O", "O", "Mg", "Mg", "Mg", "C", "C", "C", "Mg", "Mg", "Mg", "C", "C", "C", "O", "O", "O", "O", "O", "O", "O", "O", "O", "O", "O", "O", "O", "O", "O", "O", "O", "O", "Mg", "Mg", "Mg", "C", "C", "C", "Mg", "Mg", "Mg", "C", "C", "C", "O", "O", "O", "O", "O", "O", "O", "O", "O", "O", "O", "O", "O", "O", "O", "O", "O", "O", "Mg", "Mg", "Mg", "C", "C", "C", "Mg", "Mg", "Mg", "C", "C", "C", "O", "O", "O", "O", "O", "O", "O", "O", "O", "O", "O", "O", "Cu", "Cu", "Cu", "Cu", "Cu", "Cu", "Cu", "Cu", "Cu", "Cu", "Cu", "Cu", "Cu", "Cu", "Cu", "Cu", "Cu", "Cu", "Cu", "Cu", "Cu", "Cu", "Cu", "Cu", "Cu", "Cu", "Cu", "Cu", "Cu", "Cu", "Cu", "Cu", "Cu", "Cu", "Cu", "Cu", "Cu", "Cu", "Cu", "Cu", "Cu", "Cu", "Cu", "Cu", "Cu", "Cu", "Cu", "Cu", "Cu", "Cu", "Cu", "Cu", "Cu", "Cu", "Cu", "Cu", "Cu", "Cu", "Cu", "Cu", "Cu", "Cu", "Cu", "Cu"], "positions_angstrom": [[-0.12, -7.448, 5.5], [-2.6, -3.544, 5.5], [2.36, -11.353, 5.5], [3.719, -6.702, 5.5], [1.239, -2.798, 5.5], [6.199, -10.607, 5.5], [0.7, -10.555, 6.334], [-1.781, -6.651, 6.334], [-4.261, -2.746, 6.334], [0.936, -7.577, 6.169], [-1.545, -3.673, 6.169], [3.416, -11.482, 6.169], [3.736, -8.545, 6.333], [1.256, -4.64, 6.333], [6.216, -12.449, 6.333], [-2.785, -8.493, 6.12], [-5.265, -4.589, 6.12], [-0.305, -12.398, 6.12], [-2.095, -9.597, 6.169], [-4.575, -5.692, 6.169], [0.385, -13.501, 6.169], [1.641, -8.671, 6.12], [-0.839, -4.767, 6.12], [4.121, -12.576, 6.12], [-1.046, -9.633, 6.952], [-3.526, -5.728, 6.952], [1.434, -13.537, 6.952], [1.349, -6.612, 6.953], [-1.131, -2.708, 6.953], [3.829, -10.517, 6.953], [3.659, -7.862, 8.246], [1.178, -3.957, 8.246], [6.139, -11.766, 8.246], [-1.194, -7.012, 8.247], [-3.675, -3.108, 8.247], [1.286, -10.917, 8.247], [1.916, -6.986, 8.938], [-0.565, -3.082, 8.938], [4.396, -10.891, 8.938], [4.709, -7.964, 8.981], [2.228, -4.06, 8.981], [7.189, -11.869, 8.981], [-1.143, -8.962, 8.938], [-3.623, -5.058, 8.938], [1.338, -12.867, 8.938], [1.639, -9.923, 8.982], [-0.841, -6.018, 8.982], [-3.321, -2.114, 8.982], [0.95, -8.84, 8.958], [-1.53, -4.935, 8.958], [3.431, -12.744, 8.958], [2.916, -5.144, 8.958], [0.436, -1.239, 8.958], [5.396, -9.048, 8.958], [0.198, -6.115, 9.723], [-2.282, -2.211, 9.723], [2.678, -10.02, 9.723], [-1.084, -10.888, 9.723], [-3.564, -6.983, 9.723], [1.397, -14.792, 9.723], [2.53, -7.361, 10.956], [0.039, -3.454, 10.953], [5.013, -11.268, 10.96], [-1.221, -8.249, 10.955], [-3.703, -4.34, 10.96], [1.257, -12.163, 10.953], [-0.48, -11.266, 11.671], [-2.958, -7.366, 11.665], [-5.441, -3.453, 11.666], [-0.198, -8.341, 11.712], [-2.671, -4.433, 11.706], [2.287, -12.248, 11.701], [2.59, -9.309, 11.666], [0.113, -5.406, 11.673], [5.077, -13.219, 11.667], [2.881, -6.396, 11.714], [0.4, -2.486, 11.702], [5.367, -10.296, 11.708], [2.194, -5.311, 11.756], [-0.285, -1.4, 11.756], [4.686, -9.208, 11.737], [0.493, -9.424, 11.754], [-1.976, -5.512, 11.734], [2.98, -13.33, 11.754], [3.928, -6.511, 12.461], [1.455, -2.597, 12.434], [6.413, -10.408, 12.458], [0.143, -7.344, 12.458], [-2.329, -3.438, 12.456], [2.634, -11.247, 12.434], [-2.406, -7.749, 13.703], [-4.859, -3.81, 13.756], [0.1, -11.638, 13.765], [2.475, -8.648, 13.704], [0.02, -4.724, 13.766], [4.999, -12.542, 13.757], [0.751, -7.689, 14.366], [-1.728, -3.812, 14.358], [3.258, -11.614, 14.317], [3.511, -8.704, 14.466], [1.063, -4.755, 14.521], [6.028, -12.602, 14.525], [-2.272, -9.717, 14.371], [-4.758, -5.78, 14.318], [0.184, -13.609, 14.36], [0.516, -10.683, 14.523], [-2.017, -6.788, 14.466], [-4.477, -2.854, 14.526], [-0.177, -9.595, 14.614], [-2.682, -5.679, 14.498], [2.271, -13.48, 14.599], [1.754, -5.845, 14.609], [-0.722, -1.978, 14.596], [4.233, -9.777, 14.496], [-0.98, -6.934, 15.196], [-3.404, -2.972, 15.217], [1.613, -10.805, 15.165], [3.819, -7.705, 15.198], [1.421, -3.71, 15.164], [6.377, -11.58, 15.215], [-1.384, -4.946, 17.432], [-0.762, -2.558, 17.396], [0.534, -7.951, 17.486], [1.074, -5.54, 17.459], [1.708, -3.116, 17.286], [-3.879, -4.567, 17.38], [2.263, -10.78, 17.284], [2.978, -8.318, 17.347], [3.533, -5.883, 17.487], [-1.908, -7.42, 17.351], [4.194, -13.796, 17.273], [4.722, -11.315, 17.379], [5.441, -8.894, 17.428], [-0.201, -10.322, 17.459], [7.237, -11.8, 17.27], [1.721, -13.255, 17.394], [-2.935, -5.976, 19.129], [-2.343, -3.499, 19.14], [-1.068, -8.864, 19.194], [-0.464, -6.439, 19.181], [0.154, -3.995, 19.158], [0.75, -1.562, 19.106], [0.808, -11.813, 19.157], [1.433, -9.398, 19.169], [2.026, -6.947, 19.193], [2.606, -4.455, 19.17], [2.644, -14.753, 19.117], [3.262, -12.306, 19.106], [3.848, -9.861, 19.127], [4.478, -7.43, 19.18], [5.715, -12.795, 19.117], [6.341, -10.378, 19.139], [-1.388, -4.98, 20.979], [-0.782, -2.539, 20.979], [0.472, -7.908, 20.979], [1.079, -5.468, 20.979], [1.685, -3.027, 20.979], [-3.855, -4.492, 20.979], [2.332, -10.836, 20.979], [2.939, -8.396, 20.979], [3.545, -5.956, 20.979], [-1.995, -7.42, 20.979], [4.193, -13.765, 20.979], [4.799, -11.324, 20.979], [5.406, -8.884, 20.979], [-0.134, -10.348, 20.979], [7.266, -11.812, 20.979], [1.726, -13.277, 20.979], [-2.925, -5.956, 22.759], [-2.318, -3.516, 22.759], [-1.064, -8.884, 22.759], [-0.458, -6.444, 22.759], [0.148, -4.004, 22.759], [0.755, -1.563, 22.759], [0.796, -11.812, 22.759], [1.402, -9.372, 22.759], [2.009, -6.932, 22.759], [2.615, -4.492, 22.759], [2.656, -14.741, 22.759], [3.262, -12.301, 22.759], [3.869, -9.86, 22.759], [4.475, -7.42, 22.759], [5.729, -12.789, 22.759], [6.336, -10.348, 22.759]]}, "structure_relaxed_by_DFT": {"cell_angstrom": [[-6.146, -3.904, 0.0], [7.441, -11.713, 0.0], [0.0, 0.0, 28.259]], "elements": ["O", "O", "O", "O", "O", "O", "Mg", "Mg", "Mg", "C", "C", "C", "Mg", "Mg", "Mg", "O", "O", "O", "C", "C", "C", "O", "O", "O", "O", "O", "O", "O", "O", "O", "O", "O", "O", "O", "O", "O", "Mg", "Mg", "Mg", "C", "C", "C", "Mg", "Mg", "Mg", "C", "C", "C", "O", "O", "O", "O", "O", "O", "O", "O", "O", "O", "O", "O", "O", "O", "O", "O", "O", "O", "Mg", "Mg", "Mg", "C", "C", "C", "Mg", "Mg", "Mg", "C", "C", "C", "O", "O", "O", "O", "O", "O", "O", "O", "O", "O", "O", "O", "O", "O", "O", "O", "O", "O", "Mg", "Mg", "Mg", "C", "C", "C", "Mg", "Mg", "Mg", "C", "C", "C", "O", "O", "O", "O", "O", "O", "O", "O", "O", "O", "O", "O", "Cu", "Cu", "Cu", "Cu", "Cu", "Cu", "Cu", "Cu", "Cu", "Cu", "Cu", "Cu", "Cu", "Cu", "Cu", "Cu", "Cu", "Cu", "Cu", "Cu", "Cu", "Cu", "Cu", "Cu", "Cu", "Cu", "Cu", "Cu", "Cu", "Cu", "Cu", "Cu", "Cu", "Cu", "Cu", "Cu", "Cu", "Cu", "Cu", "Cu", "Cu", "Cu", "Cu", "Cu", "Cu", "Cu", "Cu", "Cu", "Cu", "Cu", "Cu", "Cu", "Cu", "Cu", "Cu", "Cu", "Cu", "Cu", "Cu", "Cu", "Cu", "Cu", "Cu", "Cu"], "positions_angstrom": [[-0.12, -7.448, 5.5], [-2.6, -3.544, 5.5], [2.36, -11.353, 5.5], [3.719, -6.702, 5.5], [1.239, -2.798, 5.5], [6.199, -10.607, 5.5], [0.7, -10.555, 6.334], [-1.781, -6.651, 6.334], [-4.261, -2.746, 6.334], [0.936, -7.577, 6.169], [-1.545, -3.673, 6.169], [3.416, -11.482, 6.169], [3.736, -8.545, 6.333], [1.256, -4.64, 6.333], [6.216, -12.449, 6.333], [-2.785, -8.493, 6.12], [-5.265, -4.589, 6.12], [-0.305, -12.398, 6.12], [-2.095, -9.597, 6.169], [-4.575, -5.692, 6.169], [0.385, -13.501, 6.169], [1.641, -8.671, 6.12], [-0.839, -4.767, 6.12], [4.121, -12.576, 6.12], [-1.046, -9.633, 6.952], [-3.526, -5.728, 6.952], [1.434, -13.537, 6.952], [1.349, -6.612, 6.953], [-1.131, -2.708, 6.953], [3.829, -10.517, 6.953], [3.659, -7.862, 8.246], [1.178, -3.957, 8.246], [6.139, -11.766, 8.246], [-1.194, -7.012, 8.247], [-3.675, -3.108, 8.247], [1.286, -10.917, 8.247], [1.916, -6.986, 8.938], [-0.565, -3.082, 8.938], [4.396, -10.891, 8.938], [4.709, -7.964, 8.981], [2.228, -4.06, 8.981], [7.189, -11.869, 8.981], [-1.143, -8.962, 8.938], [-3.623, -5.058, 8.938], [1.338, -12.867, 8.938], [1.639, -9.923, 8.982], [-0.841, -6.018, 8.982], [-3.321, -2.114, 8.982], [0.95, -8.84, 8.958], [-1.53, -4.935, 8.958], [3.431, -12.744, 8.958], [2.916, -5.144, 8.958], [0.436, -1.239, 8.958], [5.396, -9.048, 8.958], [0.198, -6.115, 9.723], [-2.282, -2.211, 9.723], [2.678, -10.02, 9.723], [-1.084, -10.888, 9.723], [-3.564, -6.983, 9.723], [1.397, -14.792, 9.723], [2.536, -7.362, 10.922], [0.05, -3.454, 10.921], [5.018, -11.269, 10.926], [-1.219, -8.242, 10.922], [-3.7, -4.334, 10.926], [1.262, -12.152, 10.921], [-0.471, -11.27, 11.699], [-2.954, -7.366, 11.687], [-5.435, -3.458, 11.694], [-0.188, -8.339, 11.678], [-2.665, -4.433, 11.677], [2.295, -12.247, 11.673], [2.59, -9.304, 11.687], [0.112, -5.398, 11.699], [5.074, -13.211, 11.694], [2.885, -6.388, 11.678], [0.404, -2.479, 11.673], [5.368, -10.29, 11.677], [2.195, -5.304, 11.698], [-0.287, -1.394, 11.701], [4.682, -9.204, 11.685], [0.499, -9.425, 11.698], [-1.974, -5.515, 11.685], [2.984, -13.333, 11.701], [3.926, -6.494, 12.425], [1.449, -2.58, 12.412], [6.407, -10.395, 12.429], [0.158, -7.351, 12.425], [-2.32, -3.448, 12.429], [2.648, -11.258, 12.412], [-2.388, -7.751, 13.655], [-4.856, -3.819, 13.684], [0.112, -11.64, 13.678], [2.482, -8.629, 13.657], [0.024, -4.712, 13.678], [4.993, -12.533, 13.685], [0.77, -7.702, 14.373], [-1.709, -3.822, 14.376], [3.271, -11.623, 14.345], [3.539, -8.689, 14.405], [1.077, -4.75, 14.434], [6.037, -12.592, 14.449], [-2.277, -9.695, 14.373], [-4.764, -5.764, 14.344], [0.18, -13.587, 14.375], [0.524, -10.671, 14.435], [-1.994, -6.769, 14.404], [-4.466, -2.849, 14.448], [-0.179, -9.587, 14.508], [-2.683, -5.672, 14.425], [2.275, -13.478, 14.503], [1.76, -5.848, 14.506], [-0.719, -1.973, 14.504], [4.239, -9.779, 14.426], [-0.949, -6.886, 15.111], [-3.406, -2.97, 15.143], [1.604, -10.793, 15.09], [3.878, -7.693, 15.111], [1.427, -3.722, 15.09], [6.378, -11.58, 15.143], [-1.4, -4.977, 17.421], [-0.79, -2.583, 17.386], [0.495, -7.948, 17.467], [1.062, -5.535, 17.45], [1.679, -3.089, 17.319], [-3.884, -4.558, 17.374], [2.275, -10.819, 17.317], [2.93, -8.355, 17.388], [3.52, -5.921, 17.467], [-1.959, -7.448, 17.389], [4.165, -13.785, 17.297], [4.728, -11.325, 17.374], [5.406, -8.899, 17.419], [-0.201, -10.336, 17.449], [7.237, -11.832, 17.296], [1.686, -13.27, 17.386], [-2.949, -5.979, 19.125], [-2.355, -3.514, 19.125], [-1.084, -8.887, 19.177], [-0.482, -6.452, 19.168], [0.133, -4.013, 19.146], [0.732, -1.574, 19.096], [0.782, -11.825, 19.145], [1.406, -9.405, 19.154], [2.0, -6.951, 19.177], [2.589, -4.478, 19.155], [2.63, -14.76, 19.108], [3.244, -12.319, 19.096], [3.84, -9.875, 19.124], [4.459, -7.442, 19.168], [5.703, -12.807, 19.108], [6.323, -10.384, 19.125], [-1.406, -4.993, 20.943], [-0.8, -2.553, 20.943], [0.454, -7.921, 20.943], [1.061, -5.481, 20.943], [1.667, -3.041, 20.943], [-3.873, -4.505, 20.943], [2.314, -10.85, 20.943], [2.921, -8.41, 20.943], [3.527, -5.969, 20.943], [-2.013, -7.433, 20.943], [4.175, -13.778, 20.943], [4.781, -11.338, 20.943], [5.388, -8.898, 20.943], [-0.152, -10.362, 20.943], [7.248, -11.826, 20.943], [1.708, -13.29, 20.943], [-2.943, -5.969, 22.724], [-2.336, -3.529, 22.724], [-1.082, -8.898, 22.724], [-0.476, -6.457, 22.724], [0.13, -4.017, 22.724], [0.737, -1.577, 22.724], [0.778, -11.826, 22.724], [1.384, -9.386, 22.724], [1.991, -6.945, 22.724], [2.597, -4.505, 22.724], [2.638, -14.754, 22.724], [3.244, -12.314, 22.724], [3.851, -9.874, 22.724], [4.457, -7.433, 22.724], [5.711, -12.802, 22.724], [6.318, -10.362, 22.724]]}, "run_times": ["search of a film's placings with PET-MAD (184 atoms): 73 s on 16 vCPUs (Intel Xeon).", "r²SCAN+rVV10 relaxation of a slab, 5 runs (64 to 184 atoms): 46 to 675 s each on 16 vCPUs (AMD EPYC, Intel Xeon).", "r²SCAN+rVV10 levels of a slab (184 atoms): 161 s on 16 vCPUs (AMD EPYC)."]}